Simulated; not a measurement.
{"formula": "Al2TeSe2", "space_group": "I4_1md", "property": "point defect", "of": {"defect": "N on Se's site"}, "method": {"name": "r²SCAN+rVV10 supercell at one k-point, searched from several starting structures in PBEsol, corrected for its size, and set against HSE06's band edges", "program": "VASP 6.6.1, with our DFT code for the band edges and the permittivity, and pydefect 0.10.1 for the correction", "known_error": "Twenty-four acceptors' levels were 0.26 eV from measured ones on average, and mostly too deep, and localised holes were up to 0.8 eV too deep; formation energies were 0.5 eV off for Schottky and Frenkel pairs, nearly all in halides, and a like calculation of neutral oxygen vacancies was 0.8 eV off."}, "notes": ["Charges from +1 to −1 were calculated, in a supercell of 50 atoms whose images lie 10.7 Å apart. There, at one mean-value k-point, away from Γ, VASP relaxed eight defect structures with PBEsol, and then, with r²SCAN+rVV10, the best at each charge that the defect held. A relaxation stops, often at its first step in the second functional, once it is predicted to gain under 4 meV more in the first or 8 meV in the second, and that gain is counted. One that runs out of steps may have up to 50 meV left. The size correction (after Kumagai and Oba) uses a static permittivity of 6.8 to 8.1 by axis.", "The remaining notes are on the crystal's structure and ground state.", "The gap in r²SCAN+rVV10 is typically 20 to 30% too narrow, by our tests.", "With spin–orbit coupling a gap in r²SCAN+rVV10 is usually too narrow, so it needn't be nearer the real one than the gap without."], "caution": "Some of these results are doubtful; see the notes after them.", "structure": {"cell": {"a": 7.27, "c": 10.669}, "sites": [["Al", "8b", 0, 0.2213, 0], ["Te", "4a", 0, 0, 0.6017], ["Se", "8b", 0, 0.25, 0.2249]], "relaxed_in": "r²SCAN+rVV10", "starting_structure": "a calculated one, made by putting other elements into a structure from the Materials Project or the Crystallography Open Database and relaxing it with the learned potential PET-OMat"}, "values": {"host_band_gap_eV": 3.29, "stable_charges": [0, -1], "further_charges_may_be_stable": true, "transition_levels": [{"charges": "0/-1", "above_valence_band_eV": 0.69, "below_conduction_band_eV": 2.6, "kind": "hole localised at the defect"}], "formation_energy_with_fermi_level_at_valence_band_top_eV": {"0": 2.28, "-1": 2.97}, "formation_energy_with_fermi_level_in_mid_gap_eV": 1.33, "growth_for_these_energies": {"favours_the_defect": "most", "chemical_potentials_from_elements_at_0_K_eV": {"N": -1.93, "Se": -0.71}, "in_equilibrium_with": ["elemental Te", "solid AlN from the Materials Project"]}, "unpaired_electrons": {"0": 1, "-1": 0}, "capture_of_a_carrier": {"charge_before": 0, "captures": "electron", "zero_phonon_line_eV": 2.6, "relaxation_energy_eV": 0.3, "mean_phonon_energy_meV": 34, "huang_rhys_factor": null, "classical_barrier_to_nonradiative_capture_eV": 4.36, "emission_peak_if_radiative_eV": 2.3, "emission_width_at_300_K_eV": 0.32}}, "ground_state": {"method": "r²SCAN+rVV10", "program": "our DFT code", "energy_above_hull_meV_per_atom": 0, "magnetic_order": "none"}, "notes_on_the_results": {"notes": ["Aligned by the mean electrostatic potential, HSE06's valence-band top lies 0.30 eV below r²SCAN+rVV10's, and its conduction-band bottom 0.10 eV above r²SCAN+rVV10's, whose gap is 2.88 eV with the supercell's settings. These values leave out spin–orbit coupling, which narrows the ground state's gap by 0.12 eV. Unless it is said below, a deep level stays put while those edges move, so its depth changes by that edge's shift.", "At the level (0/−1) the hole is localised on a single Te (one with 2 Al neighbours). Its energy is taken from the orbital that it empties, in the distorted cell with that orbital filled, since r²SCAN would spread it out, and moves with the valence-band top from r²SCAN to HSE06. It isn't known whether the defect can turn positive, since no starting structure put a second hole into the first one's distortion.", "At a charge of −1, it has 3 Al at 1.81 to 1.84 Å, where Se had 3 Al at 2.41 to 2.44 Å, and lies 0.7 Å off the site. At a charge of 0 the defect has the localised hole. 66% of its orbital is on one Te, with 10% on another Te nearby. The first Te's 2 bonds to Al, of 2.57 to 2.62 Å, lengthen by between 0.08 and 0.11 Å. The Te moves 0.26 Å relative to those neighbours.", "At a charge of 0 the defect can capture an electron from the conduction-band bottom, which frees 2.60 eV. The atoms then move, by 4.7 amu^½ Å in mass-weighted distance, and give 0.30 eV to phonons, so the emission peaks at 2.30 eV. Of that relaxation, 0.09 eV is the correction for the cell's size, mostly for the ions' polarisation beyond it. The motion and its forces are only those within the cell. By the forces that set off that motion, the phonons' mean energy is 34 meV, and so the Huang–Rhys factor is 8.8. That makes the band 0.24 eV wide at half its height in the cold, and 0.32 eV at 300 K. The two states' parabolas cross 4.4 eV up, which is the classical barrier to capture without light. Any error in HSE06's gap passes into these energies. Stiff modes rule the phonons' mean energy, and far softer ones the atoms' motion, so that Huang–Rhys factor can't be trusted. In our tests in GaN, this method's emission peaks were 0.15 to 0.9 eV too low.", "N₂ is taken as no richer than at 1000 K and 1 bar, and all else is at 0 K. With the Fermi level less than 0.32 eV below the conduction-band bottom its energy is below zero, so it would form until it had pushed the Fermi level back.", "Only the nearest neighbours are listed, so longer bonds may be left out. HSE06 often makes so wide a gap too narrow, by a few tenths of an eV or, in the widest, by over 2 eV, so levels may lie further from one edge or both than is given, and one just inside the true gap may be missed. The edges' error also passes into the formation energies of charged states, and of those with a shallow or localised carrier."]}, "run_times": {"this_property": ["Our DFT code, r²SCAN single point, 2 runs (10 atoms): 10 s (75 k-points) and 13 s (5×5×5 k-mesh) on 4 vCPUs (AMD EPYC).", "Our DFT code, r²SCAN single point with band energies, 2 runs (10 atoms, 75 k-points): 21 s (bands at 43 k-points) and 21 s (bands at 28 k-points) on 4 vCPUs (AMD EPYC).", "Our DFT code, HSE06 single point with band energies (10 atoms, 75 k-points, bands at 2 k-points): 1.7 min on 16 vCPUs (Intel Xeon).", "Our DFT code, r²SCAN single point with band energies (10 atoms, 75 k-points, bands at 4 k-points): 13 s on 4 vCPUs (Intel Xeon).", "Our DFT code, r²SCAN DFPT Γ-point phonons, permittivity and Born charges with their ground state (10 atoms, 75 k-points, further k-points of its own for the field's response): 65 s on 16 vCPUs (Intel Xeon).", "pydefect, finite-size charge corrections, 16 runs: 2 to 3 s each on 4 vCPUs (AMD EPYC), summing to 36 s.", "Its runs, timed or not, include those on the perfect crystal, and any on an element, but not those behind its hull of competing phases."]}}